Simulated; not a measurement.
{"formula": "TaNi2Te2", "space_group": "Pnma", "property": "vacancy", "of": {"defect": "Ni vacancy", "site": ["Ni", "4c", 0.0997, 0.25, 0.1851], "charge": 0}, "method": {"name": "r²SCAN+rVV10 supercell, relaxed in a fixed cell", "program": "dft", "known_error": "In 25 pure metals the vacancy's energy was 0.3 eV from the measured one on average and up to 1.1 eV off; no alloy or metallic compound was checked, and of magnetic compounds only two oxides, whose O vacancies were 0.3 and 0.9 eV too high."}, "notes": ["It is in a supercell of 80 atoms that repeats every 9.6 Å.", "In the compound the chemical potential of Ni is at most its element's, and wherever it is lower, the vacancy costs less by as much.", "An element's sites are numbered in the order in which the structure lists them.", "The values leave out spin–orbit coupling."], "values": {"formation_energy_with_its_atom_put_in_its_element_eV": 1.31, "the_same_with_no_atom_moved_eV": 1.5, "element_as": "ferromagnetic fcc Ni (space group Fm-3m)", "change_of_net_moment_muB": 0.0}, "structure": {"cell": {"a": 6.403, "b": 3.565, "c": 17.32}, "sites": [["Ni", "4c", 0.0997, 0.25, 0.1851], ["Ni", "4c", 0.2098, 0.25, 0.3166], ["Ta", "4c", 0.0963, 0.25, 0.7239], ["Te", "4c", 0.0928, 0.25, 0.8917], ["Te", "4c", 0.4034, 0.25, 0.0938]], "relaxed_in": "r²SCAN+rVV10", "starting_structure": "a measured one from the Crystallography Open Database"}, "ground_state": {"method": "r²SCAN+rVV10", "program": "dft", "energy_above_hull_meV_per_atom": 3, "magnetic_order": "none"}, "notes_on_the_results": {"notes": ["Of the sites that DFT relaxed, the cheapest is Ni1.", "Relaxing moves the nearest atoms: 2 Ni by 0.03 to 0.16 Å inwards; 3 Te by 0.08 Å inwards on average; 4 Ta by 0.01 Å inwards on average.", "A learned potential (PET-OMat) gave DFT its first guesses, and found no other low minimum by pushing the atoms around this vacancy. Also relaxed: Ni2, 0.02 eV higher (its largest move is Ni's 0.14 Å)."]}, "run_times": {"this_property": ["The learned potential PET-OMat, relaxations of a supercell with a vacancy (79 atoms, 2 defect positions): 36 s on 16 vCPUs (AMD EPYC).", "r²SCAN+rVV10 relaxation in a fixed cell, 3 runs (16 k-points): from 94 s (80 atoms, 4 steps) to 2.0 min (79 atoms, 5 steps) on 16 vCPUs (AMD EPYC), summing to 5.5 min.", "r²SCAN+rVV10 single point, 9 runs: from 31 s (20 atoms, 384 k-points) to 4.5 min (79 atoms, 96 k-points) on 16 vCPUs (AMD EPYC), summing to 21 min.", "r²SCAN+rVV10 single point (20 atoms, 64 k-points): 29 s on 4 vCPUs (AMD EPYC).", "Together these used 7.3 vCPU-hours.", "Its runs, timed or not, include those on the perfect crystal, but not any shared ones behind its element's energy."]}}